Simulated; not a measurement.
{"formula": "Ir2MoGa", "space_group": "P4/mmm", "property": "Mössbauer parameters", "of": {"nucleus": "193Ir"}, "method": {"name": "r²SCAN", "program": "dft", "known_error": "These runs use's own PAW data, which differ from the ground state's."}, "notes": ["Spin–orbit coupling is left out, which can move the gradients at and beside Ir. In our tests it moved some heavy elements' by next to nothing, and Bi's in Bi₂Se₃ by over half."], "values": {"sites": {"Ir": {"isomer_shift_mm_per_s": 0.25, "quadrupole_splitting_mm_per_s": 1.96, "Vzz_1e21_V_per_m2": 12.7, "asymmetry": 0, "Vzz_axis": "along c"}}}, "structure": {"cell": {"a": 2.832, "c": 7.121}, "sites": [["Ir", "2g", 0, 0, 0.2616], ["Mo", "1c", 0.5, 0.5, 0], ["Ga", "1d", 0.5, 0.5, 0.5]], "relaxed_in": "r²SCAN", "starting_structure": "a calculated one from the Alexandria database"}, "ground_state": {"method": "r²SCAN", "program": "dft", "energy_above_hull_meV_per_atom": 5, "magnetic_order": "none"}, "notes_on_the_results": {"notes": ["The parameters are for atoms at rest. Velocities are for the γ ray of 73 keV. The splitting has the sign of eQVzz, for the ground level's tabulated quadrupole moment Q of +751 mb (Stone, IAEA, INDC(NDS)-0833, 2021).", "By Löwdin's projections in the DFT code, Ir's d orbitals hold 7.99 electrons, and dxy + dx²−y² − (dxz + dyz)/2 − dz² is −0.04, with z along the axis of Vzz. These counts move charge from anions to cations, so they compare only between sites with like neighbours, and to about 0.03 electron. A positive imbalance makes Vzz more positive, but uneven p orbitals, which aren't counted, often outweigh it.", "The isomer shift is against Ir metal, from the density at the nucleus by a straight line that is fitted to the measured shifts of 7 sites. So few sites make the known error itself unsure, and five of them are complex ions, which we calculated in salts of our own choice."]}, "run_times": {"this_property": ["r²SCAN single point with electric field gradients (4 atoms, 17,248 k-points): 2.1 min on 4 vCPUs (Intel Xeon).", "r²SCAN single point with electric field gradients on a coarser k-mesh as a check (4 atoms, 6,400 k-points): 15 s on 4 vCPUs (Intel Xeon).", "r²SCAN single point (4 atoms, 3,888 k-points): 26 s on 4 vCPUs (AMD EPYC).", "Together these used 11 vCPU-minutes."]}}